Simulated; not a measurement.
{"formula": "AgIn2SbTe2", "space_group": "Cmc2_1", "property": "point defect", "of": {"defect": "V on In's site"}, "method": {"name": "DD-RSH-CAM supercell at one k-point, with the atoms held where r²SCAN+rVV10 left them after a search in PBEsol, and corrected for its size", "program": "Our DFT code for the hybrid's energies, with VASP 6.6.1 for the search and the defect's orbitals, our DFT code for the band gap and the permittivities, and pydefect 0.10.1 for the correction", "known_error": "Only four levels of V to Ni in semiconductors were checked, which were 0.5 eV from measured ones on average and up to 1.2. Those checks against measurement, and any on this hybrid's levels in the notes, took its energies from VASP, and weren't repeated with our DFT code's, which are used here."}, "notes": ["Where V has a partly filled d or f shell, its levels are less sure, since its structures and spins come from semilocal functionals, and a hybrid too can misplace such a shell.", "Only the nearest neighbours are listed, so longer bonds may be left out.", "The remaining notes are on the crystal's structure and ground state.", "r²SCAN+rVV10 puts Cu's and Ag's filled d levels too high, so such a compound's gap is typically 0.6 to 1.1 eV too narrow, and can close."], "caution": "Some of these results are doubtful; see the notes after them.", "structure": {"cell": {"a": 13.727, "b": 7.895, "c": 7.571}, "sites": [["Ag", "4a", 0, 0.1789, 0], ["In", "8b", 0.154, 0.3202, 0.4859], ["Sb", "4a", 0, 0.1376, 0.3532], ["Te", "8b", 0.168, 0.3369, 0.8666]], "relaxed_in": "r²SCAN+rVV10", "starting_structure": "a calculated one from the Alexandria database"}, "values": {"host_band_gap_eV": 0.55, "stable_charges": [0, -1], "transition_levels": [{"charges": "0/-1", "above_valence_band_eV": 0.19, "below_conduction_band_eV": 0.36}]}, "ground_state": {"method": "r²SCAN+rVV10", "program": "our DFT code", "energy_above_hull_meV_per_atom": 85, "magnetic_order": "none"}, "notes_on_the_results": {"notes": ["Those differ slightly, which adds to the error of any difference between the runs, and can by itself fail a check.", "Charges from +2 to −2 were calculated, in a supercell of 48 atoms whose images lie 10.9 Å apart. There, at one mean-value k-point, away from Γ, VASP relaxed 28 defect structures with PBEsol, and then, with r²SCAN+rVV10, the best at each charge that the defect held. A relaxation stops, often at its first step in the second functional, once it is predicted to gain under 4 meV more in the first or 8 meV in the second, and that gain is counted. One that runs out of steps may have up to 50 meV left. The size correction (after Kumagai and Oba) uses a static permittivity of 13.1 to 16.0 by axis, from our DFT code's perturbation theory with r²SCAN. That functional gives this crystal a direct gap of only 0.37 eV, so the permittivity is a rough one, from a coarse k-mesh that avoids the points of high symmetry.", "VASP then ran DD-RSH-CAM on three of the defect's structures and on the perfect cell, with the atoms held. Those are the states that were stable in r²SCAN or might become so, with any other spin that lay lowest in PBEsol but that neither of the two could hold, and the hybrid hasn't tested any other charge. The valence-band top is the perfect cell's highest level, moved by r²SCAN's step from its k-point to the true top, and the gap of 0.5 eV is DD-RSH-CAM's by our DFT code. These values leave out spin–orbit coupling, which narrows the ground state's gap by 0.08 eV. DD-RSH-CAM's share of exact exchange falls from 100% at short range to 8% at long range, which is the inverse of the crystal's electronic permittivity, and is half way between at 0.4 Å. Our DFT code then ran each of VASP's DD-RSH-CAM supercells again, with its own PAW files, starting from VASP's spins, and sought no other spin. The hybrid's energies and forces, the potentials for its size corrections and the perfect cell's levels are all our DFT code's. VASP's runs give only the shapes and heights of the defect's orbitals, which decide whether a state counts, and the atoms' shares of the spin.", "As the Fermi level rises through the gap, the defect's charge goes from 0 to −1. (0/−1) lies 0.19 eV above the valence-band top and 0.36 eV below the conduction-band bottom. No positive state was found to be stable in the gap.", "Counting from the valence-band top, the study from r²SCAN+rVV10's energies, in HSE06's gap of 0.5 eV, has no level in the gap.", "At a charge of 0, with two unpaired electrons and 80% of the atoms' spin on one V, it has 1 Sb at 2.62 Å and 3 Te at 2.68 to 2.71 Å, where In had 1 Sb at 2.75 Å and 3 Te at 2.86 to 2.89 Å. At a charge of −1, with three unpaired electrons and 94% of the atoms' spin on one V, it has 1 Sb at 2.66 Å and 3 Te at 2.70 to 2.72 Å, where In had 1 Sb at 2.75 Å and 3 Te at 2.86 to 2.89 Å, and lies 0.4 Å off the site.", "In DD-RSH-CAM some of the charge is in a band at a charge of +2, so that state is left out."]}, "run_times": {"this_property": ["Our DFT code, r²SCAN DFPT permittivity and Born charges with their ground state (12 atoms, 96 k-points, further k-points of its own for the field's response): 6.6 min on 16 vCPUs (Intel Xeon).", "Our DFT code, RPA@r²SCAN dielectric matrix at one q-point with its ground state (12 atoms, 1 k-point, 1,711 empty bands, 150 eV screening cutoff): 54 s on 16 vCPUs (Intel Xeon).", "Our DFT code, DD-RSH-CAM single point, 2 runs (12 atoms, 36 k-points): 3.5 to 3.8 min each on 16 vCPUs (Intel Xeon).", "Our DFT code, DD-RSH-CAM's screened stand-in single point with band energies, 2 runs (12 atoms, 36 k-points): 4.0 min (bands at 3 k-points) and 4.4 min (bands at 4 k-points) on 16 vCPUs (Intel Xeon).", "Our DFT code, r²SCAN single point, 2 runs (12 atoms): 17 s (3×3×3 k-mesh) and 32 s (96 k-points) on 4 vCPUs (AMD EPYC).", "Our DFT code, r²SCAN single point with band energies (12 atoms, 72 k-points, bands at 76 k-points): 24 s on 16 vCPUs (AMD EPYC).", "Our DFT code, r²SCAN single point with band energies, 5 runs (12 atoms, 72 k-points): from 34 s (bands at 7 k-points) to 37 s (bands at 10 k-points) on 4 vCPUs (AMD EPYC), summing to 2.9 min.", "Our DFT code, HSE06 single point with band energies, 2 runs (12 atoms, 36 k-points): 3.8 min (bands at 4 k-points) and 5.8 min (bands at 3 k-points) on 16 vCPUs (Intel Xeon).", "Our DFT code, HSE06 single point (12 atoms, 36 k-points): 4.2 min on 16 vCPUs (Intel Xeon).", "Our DFT code, r²SCAN single point with band energies (12 atoms, 60 k-points, bands at 4 k-points): 22 s on 4 vCPUs (Intel Xeon).", "Our DFT code, r²SCAN DFPT permittivity and Born charges with their ground state (12 atoms, 3×3×3 k-mesh): 3.1 min on 16 vCPUs (AMD EPYC).", "Our DFT code, r²SCAN DFPT Γ-point phonons with their ground state (12 atoms, 3×3×3 k-mesh): 54 min on 16 vCPUs (Intel Xeon).", "pydefect, finite-size charge corrections, 28 runs: 2 to 4 s each on 4 vCPUs, summing to 64 s.", "pydefect, finite-size charge corrections, 2 runs: 2 to 3 s each on 16 vCPUs (AMD EPYC).", "Our DFT code, DD-RSH-CAM single point of a supercell, 4 runs (48 atoms, 1 k-point): from 3.4 min to 31 min (spin-polarised) on 4 vCPUs (Intel Xeon), summing to 55 min.", "Its runs, timed or not, include those on the perfect crystal, and the semilocal search for the defect's structures."]}}